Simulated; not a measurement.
{"formula": "Na2CoO3", "space_group": "C2/m", "property": "relaxed structure and formation energy", "method": {"name": "r²SCAN+U (U = 2.3 eV on Co)", "program": "dft", "known_error": "On oxides and halides with a U in our tests, it missed measured formation enthalpies by 0.03 eV per atom and volumes by 1% on average. Its competing phases and elements may have used any of our builds. Put on one zero, their energies agreed within 0.13 meV per atom in nine of ten, but about one magnetic run in fifty ended in another state."}, "notes": ["A learned potential took the relaxation's first steps, and DFT finished it. No distortion of lower symmetry was looked for, except any that an order of spins or orbitals brings, so the crystal may be unstable against one.", "The hull is built from a list of measured and predicted phases of these elements, in the same method. Most of those were relaxed by a learned potential and then loosely by DFT, which in a few left the potential's cell as it was.", "The energies of the metals with a U, and of O₂, F₂ and Cl₂, each have a shift that is fitted to measured formation enthalpies.", "A label such as Na1 counts that element's sites, in the structure's order.", "The formation energy is relative to bcc Na, Co's fitted energy and O₂'s fitted energy.", "The relaxed crystal is itself among the listed phases, one from the Materials Project.", "In our tests on oxides, the gap in r²SCAN with a U missed measured ones by 0.5 eV on average, and was about as often too wide as too narrow.", "r²SCAN+U can choose the wrong magnetic order, or give one to a crystal that really has none."], "caution": "Some of these results are doubtful; see the notes after them.", "structure": {"cell": {"a": 5.151, "b": 8.874, "c": 5.576, "beta": 108.92}, "sites": [["Na", "2a", 0, 0, 0], ["Na", "2d", 0, 0.5, 0.5], ["Na", "4g", 0, 0.344, 0], ["Co", "4h", 0, 0.1711, 0.5], ["O", "4i", 0.1894, 0, 0.6973], ["O", "8j", 0.2502, 0.1916, 0.3008]], "relaxed_in": "r²SCAN+U (U = 2.3 eV on Co)", "before_relaxation": {"source": "a calculated one from the Alexandria database", "space_group": "C2/m", "cell": {"a": 5.221, "b": 9.023, "c": 5.665, "beta": 108.96}, "sites": [["Na", "2a", 0, 0, 0], ["Na", "2d", 0, 0.5, 0.5], ["Na", "4g", 0, 0.3432, 0], ["Co", "4h", 0, 0.1709, 0.5], ["O", "4i", 0.1878, 0, 0.6978], ["O", "8j", 0.2479, 0.1925, 0.3025]]}}, "values": {"formation_energy_eV_per_atom": -1.403, "energy_above_hull_meV_per_atom": 43, "band_gap_eV": 1.44, "gap_is_direct": false, "least_direct_gap_eV": 1.56, "density_g_per_cm3": 4.21, "volume_Å3_per_atom": 10.05, "magnetic_order": "antiferromagnetic", "kind_of_order_is_decided_in_this_method": true, "net_moment_μB_per_formula_unit": 0.0, "dimensions_of_bonding": 3, "is_polar": false, "nearest_neighbours_Å": {"Co–O": 1.86, "Na–O": 2.2}, "neighbours": {"Na1": "6 O (2 at 2.21 and 4 at 2.44 Å) [NaO₆ octahedron, uneven bonds, angles 75 to 105°]", "Na2": "6 O (4 at 2.20 and 2 at 2.22 Å) [NaO₆ octahedron, angles 79 to 101°]", "Na3": "6 O (2 at 2.21, 2 at 2.36 and 2 at 2.44 Å) [NaO₆ octahedron, uneven bonds, angles 73 to 108°]", "Co": "6 O (2 at 1.86, 2 at 1.94 and 2 at 1.96 Å) [CoO₆ octahedron, angles 77 to 98°]", "O1": "2 Co at 1.94 Å (103° apart) and 4 Na (1 at 2.21, 1 at 2.22 and 2 at 2.36 Å)", "O2": "2 Co at 1.86 and 1.96 Å (100° apart) and 4 Na (1 at 2.20, 1 at 2.21 and 2 at 2.44 Å)"}, "shortest_distances_of_other_pairs_Å": {"Na–Na": 2.77, "Na–Co": 2.92, "Co–Co": 2.93}, "lowest_mixture_of_other_formulas": [{"formula": "NaCoO2", "space_group": "R-3m", "share_of_atoms": 0.5, "formation_energy_eV_per_atom": -1.532, "structure_is_from": "the Materials Project"}, {"formula": "Na4CoO4", "space_group": "P-1", "share_of_atoms": 0.375, "formation_energy_eV_per_atom": -1.494, "structure_is_by_analogy": true}, {"formula": "NaO2", "space_group": "Pnnm", "share_of_atoms": 0.125, "formation_energy_eV_per_atom": -0.954, "structure_is_from": "the Materials Project"}], "energy_above_that_mixture_meV_per_atom": 43}, "notes_on_the_results": {"notes": ["Through their 6 O, Na1 and Na3 each share edges with 8 Na and 4 Co, and corners with 2 Na (Na–O–Na 162 to 163°) and 4 Co. Through its 6 O, Na2 shares edges with 6 Na and 6 Co, and corners with 6 Na (Na–O–Na 162 to 163°). Through its 6 O, Co shares edges with 9 Na and 3 Co, and corners with 6 Na.", "Another structure of this formula, one from the Materials Project in space group Fddd, lies 8 meV per atom above the crystal.", "Occupations of the d shells' natural orbitals, out of 1 for each spin, with U = 2.3 eV on Co: Co, majority 1.00 × 3, 0.55, 0.54 and minority 0.99 × 2, 0.48, 0.32, 0.22.", "The electrons with a U may settle in several states, and this is the lowest that a search found in this cell.", "The band gap is indirect, from the zone-boundary point k = (0, 1, 0) to a point near k = (0.19, 1, 0.25). The least direct gap lies at a point near k = (0.11, 0.99, 0.16). Here k is in the reciprocal axes of the conventional cell."]}, "run_times": {"relaxation_and_ground_state": ["The learned potential PET-OMat, first guess at the structure, which DFT may not use (12 atoms): 9 s on 4 vCPUs (AMD EPYC).", "r²SCAN+U single point, 22 runs: from 7 s (12 atoms, 84 k-points, light settings) to 79 s (12 atoms, 84 k-points, spin-polarised) on 4 vCPUs (Intel Xeon), summing to 11 min.", "r²SCAN+U single point, 14 runs (spin-polarised): from 7 s (24 atoms, 48 k-points, light settings) to 36 s (12 atoms, 192 k-points, light settings) on 16 vCPUs, summing to 3.5 min.", "r²SCAN+U search for the lowest filling of the orbitals, 3 runs (12 atoms, 3×3×3 k-mesh, spin-polarised, light settings): 53 s to 3.7 min each on 4 vCPUs (Intel Xeon), summing to 7.2 min.", "r²SCAN+U relaxation, 2 runs (12 atoms, 84 k-points, spin-polarised): 14 s (11 steps) and 19 s (7 steps) on 16 vCPUs.", "r²SCAN+U single point with band energies, 3 runs (12 atoms, 336 k-points, spin-polarised): from 24 s (bands at 27 k-points) to 34 s (bands at 151 k-points) on 16 vCPUs (Intel Xeon), summing to 90 s.", "Together these used 2.7 vCPU-hours."]}}